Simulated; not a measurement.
{"step": "CH2CCH2* → CH2C* + CH2*", "face": "IrSi(011)", "about": "Part of a network of reactions for the thermal atomic layer deposition of IrSi on itself. The slab was cut from the crystal at rev-vdW-DF2's lattice (a = 5.556, b = 3.295, c = 6.265 Å), and is 7.4 Å thick, with its lowest 50% of atoms held and Si outermost. In rev-vdW-DF2 it had the lowest surface energy, by only 1 to 3%, of 38 endings of 9 low-index faces that aren't polar, each in its smallest cell, at chemical potentials midway between those of the film's equilibria with its two neighbouring solids. In rev-vdW-DF2's tests of this slab with Cl, CO and an adatom, a finer k-mesh than the energies' moved an energy of adsorption by up to 0.03 eV (1.6%), and more held layers by 0.07 eV (4.1%), where the percentages are of those energies' mean size.", "method": "Plane-wave PAW DFT in our DFT code. rev-vdW-DF2 made the structures and vibrations, from starts that learned potentials proposed, and r²SCAN+rVV10, optB88-vdW and RPBE are single points on those structures. optB88-vdW is close kin to rev-vdW-DF2, so their agreement shows little, and RPBE has no dispersion, so it binds large fragments too weakly. A star marks what is adsorbed. Each fragment is alone in its cell on a clean face, where a film that grows is crowded and rough. Energies are electronic, with no zero-point energy unless they say so. The slab is Ir48Si48, with its lowest 48 atoms held, in a cell of 1.57 nm² by 22.5 Å, with a dipole correction. Its k-mesh is 2×2 shifted for structures and 2×2 shifted for energies, which are extrapolated from a Gaussian smearing of 0.2 eV. Each energy had a search for lower electronic states. rev-vdW-DF2's also tested for a magnet, and the other methods have spin only where it found one. Wavenumbers are with the slab held still, so by the reduced mass the stretch of a bond to one of its atoms is too low, by up to about half where that atom is much the lighter. Reactants and products are each at their lowest found, and apart, from runs that aren't among those timed here. Free molecules and solids were relaxed in rev-vdW-DF2 too, in cells and meshes of their own, and each method has one cutoff for them and the slab. Atoms count as bonded within 1.22 times the sum of their covalent radii plus 0.1 Å, and hollows of different stacking aren't told apart.", "search": "The learned potential PET-MAD began 18 scans and 40 guesses with the bonds half made, and refined the lowest, which it also tried at 24 other places. Another learned potential climbed from 32 copies of the lowest tops. DFT tried 2 of the lowest paths, and a lower one may exist. Moves between sites and conformers are taken to be faster than the step. One calculator jumped between all these structures, which is the likely cause of any warning on its trajectory's energy.", "known_errors": ["Against 15 barriers of small molecules on Ru, Rh, Ir and NiAl, derived from measurements (three are those of functionals that match molecular beams, one of them RPBE), the mean absolute error was 0.41 eV (46% of the mean size) in rev-vdW-DF2, 0.50 (55%) in r²SCAN+rVV10, 0.35 (39%) in optB88-vdW and 0.16 (18%) in RPBE. On average rev-vdW-DF2 put the 7 from the gas 0.56 eV (77%) too low, the 5 splittings on the surface 0.29 eV (31%) too low and the 3 recombinations 0.28 eV (22%) too high. In rev-vdW-DF2, 29 differences between them of over 0.2 eV (0.87 on average) were 58% off, and 86% had the right sign. So rev-vdW-DF2 missed our pass mark (0.2 eV and 25%, with differences under 50% off and 85% right in sign). RPBE met it. Trends between faces are barely tested. No measured case had a halogen, a precursor or a large ligand, or was on Mo or a silicide.", "A random 162 steps were searched again on PET-MAD alone, about three times as hard and from another seed. In rev-vdW-DF2 its top was over 0.1 eV lower (about 14% of a typical barrier) in 24, and that much higher in 11. Only 10 of the lower ones were converged saddles that lead to the products, and those were at most 0.5 eV lower.", "As a test of the program alone, VASP made r²SCAN+rVV10 single points on the same structures for 1099 steps of smaller fragments without spin. Its barriers differed from our DFT code's by a mean 0.004 eV (0.6% of their mean size), and by at most 0.03."], "outcome": "The top is a saddle that was converged on DFT's forces, with a negative curvature along its mode. DFT relaxations from its two sides gave the structures before and after it. Those could stop at 0.05 eV/Å, so either may be a shelf and no true minimum.", "top_above_the_reactants_eV": {"rev-vdW-DF2": 1.0, "r²SCAN+rVV10": 1.23, "optB88-vdW": 0.97, "RPBE": 0.95, "range": "0.28 eV, 27% of their mean size (0.26 eV without RPBE)"}, "top_above_the_free_molecule_eV": {"rev-vdW-DF2": -0.9, "r²SCAN+rVV10": -1.11, "optB88-vdW": -0.73, "RPBE": 0.02, "range": "1.13 eV, 164% of their mean size (0.38 eV without RPBE)", "signs": "too near zero to tell"}, "reaction_energy_eV": {"rev-vdW-DF2": 0.4, "r²SCAN+rVV10": 0.49, "optB88-vdW": 0.36, "RPBE": 0.31, "range": "0.18 eV, 46% of their mean size (0.13 eV without RPBE)", "signs": "agree"}, "rates": {"about": "By transition-state theory, at kT/h over the highest in free energy of the top and the two sides, with no tunnelling, diffusion or count of equivalent paths. Where two fragments meet, a constant is per site, and is to be multiplied by both coverages. The adsorbate's atoms vibrate harmonically on a rigid slab, with imaginary modes and those under 50 cm⁻¹ raised to that, which understates the entropy of what is loosely bound.", "°C": [200, 300, 400], "forward": {"rev-vdW-DF2_zero_point_change_to_the_top_eV": -0.09, "rev-vdW-DF2_prefactor_over_the_top_at_300_°C_per_s": "6.4e+12", "log10_rate_constant_per_s": {"rev-vdW-DF2": [3.0, 4.7, 6.0], "r²SCAN+rVV10": [0.6, 2.8, 4.3], "optB88-vdW": [3.4, 5.1, 6.3], "RPBE": [3.6, 5.2, 6.4], "range": [3.0, 2.4, 2.1], "range_without_RPBE": [2.8, 2.3, 2.0]}}, "backward": {"rev-vdW-DF2_zero_point_change_to_the_top_eV": -0.02, "rev-vdW-DF2_prefactor_over_the_top_at_300_°C_per_s": "5.9e+12", "log10_rate_constant_per_s": {"rev-vdW-DF2": [6.5, 7.6, 8.4], "r²SCAN+rVV10": [5.1, 6.5, 7.4], "optB88-vdW": [6.6, 7.7, 8.4], "RPBE": [6.2, 7.3, 8.2], "range": [1.5, 1.2, 1.0], "range_without_RPBE": [1.5, 1.2, 1.0]}}, "from_the_gas": {"about": "Of an ideal gas that is trapped at every collision, and then either leaves or takes this step, on 15 sites a nm².", "collisions_per_site_and_s_at_10_Pa": [13000.0, 12000.0, 11000.0], "log10_chance_per_collision": {"rev-vdW-DF2": [0.0, 0.0, 0.0], "r²SCAN+rVV10": [0.0, 0.0, 0.0], "optB88-vdW": [0.0, 0.0, -0.3], "RPBE": [-5.8, -5.6, -5.5], "range": [5.8, 5.6, 5.5], "range_without_RPBE": [0.0, 0.0, 0.3]}}}, "in_rev-vdW-DF2": {"apart": {"CH2CCH2*": "C to 1 Ir; C to 1 Ir and 1 Si; C to 1 Si", "CH2*": "C to 1 Ir and 1 Si", "CH2C*": "C to 2 Ir and 1 Si; C to 1 Si"}, "along_the_path": {"before": {"eV_against_the_top_on_the_structures_mesh": -0.99, "parting_C1–C4_Å": 1.42, "bonded": "C to 1 Ir; C to 2 Ir; C to 1 Si"}, "top": {"eV_against_the_top_on_the_structures_mesh": 0.0, "parting_C1–C4_Å": 1.96, "bonded": "C to 1 Ir and 1 Si; C to 2 Ir; C to 1 Si"}, "after": {"eV_against_the_top_on_the_structures_mesh": -0.47, "parting_C1–C4_Å": 2.77, "bonded": "C to 1 Ir and 1 Si; C to 2 Ir and 1 Si; C to 1 Si"}}, "at_the_top": {"bonds_to_the_slab_Å": {"C1–Si(s)": [1.98], "C1–Ir(s)": [2.2], "C4–Ir(s)": [2.0, 2.04], "C5–Si(s)": [2.0]}, "own_bonds_Å": {"C1–H2": 1.1, "C1–H3": 1.09, "C4–C5": 1.47, "C5–H6": 1.1, "C5–H7": 1.1}, "bader_charge_e": -1.24, "bader_charges_e": {"C1": -0.69, "H2": 0.08, "H3": 0.06, "C4": -0.27, "C5": -0.5, "H6": 0.05, "H7": 0.04}, "work_function_eV": {"clean": 4.95, "with_it": 4.62}, "d_band_centre_of_the_bonded_atoms_when_clean_eV": -2.11, "largest_move_of_a_slab_atom_Å": 0.26, "wavenumbers_cm-1": "437i 207 267 330 443 454 491 557 691 735 867 913 970 1043 1122 1311 1369 2928 2948 2992 3085", "structure_Å": "C1 0.00 0.00 1.42; H2 1.07 0.24 1.55; H3 -0.55 -0.19 2.34; C4 0.59 -1.75 0.79; C5 0.80 -2.89 1.71; H6 1.69 -2.74 2.34; H7 -0.07 -3.21 2.31; Ir(s) -0.81 -0.94 -0.40; Si(s) -0.58 1.46 0.21; Ir(s) 1.77 -1.77 -0.88; Si(s) 1.45 -4.05 0.21"}}, "notes": ["No barrier was sought between the gas and its adsorbed state."], "run_times": ["a search for a fragment's poses with the learned potential PET-MAD (103 atoms): 599 s on 16 vCPUs (Intel Xeon).", "a search for a step's saddles with the learned potential PET-MAD (103 atoms): 566 s on 16 vCPUs (AMD EPYC).", "rev-vdW-DF2 search for a saddle and its ends in our DFT code, with the learned potential PET-MAD choosing the steps (103 atoms): 1,483 s on 16 vCPUs (Intel Xeon).", "rev-vdW-DF2 relaxation of a slab in our DFT code (96 atoms): 55 s on 16 vCPUs (AMD EPYC).", "rev-vdW-DF2 single point on a slab in our DFT code, with a search for lower electronic states, 3 runs (96 to 103 atoms): 24 to 241 s each on 16 vCPUs (AMD EPYC).", "r²SCAN+rVV10 single point on a slab in our DFT code, with a search for lower electronic states, 2 runs (96 to 103 atoms): 126 to 169 s each on 16 vCPUs (AMD EPYC).", "optB88-vdW single point on a slab in our DFT code, with a search for lower electronic states, 2 runs (96 to 103 atoms): 24 to 51 s each on 16 vCPUs (AMD EPYC).", "RPBE single point on a slab in our DFT code, with a search for lower electronic states, 2 runs (96 to 103 atoms): 22 to 30 s each on 16 vCPUs (AMD EPYC).", "searches for saddles and their ends with a learned potential, and not DFT (103 atoms): 16 s on one shared H100.", "rev-vdW-DF2 force constants of an adsorbate by finite differences in our DFT code, 2 runs (103 atoms): 442 to 463 s each on 16 vCPUs (AMD EPYC, Intel Xeon)."]}